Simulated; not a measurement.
{"formula": "LiTl2CrCl6", "space_group": "P-3m1", "property": "electric field gradients and quadrupole couplings", "method": {"name": "r²SCAN+U+rVV10 (U = 1 eV on Cr)", "program": "dft", "known_error": "In our tests on 74 crystals, none a known magnet or with a U, 83 quadrupole couplings lay typically 10% from the measured ones, but small ones can be far off, and in four salts with nearly degenerate d orbitals Fe's Mössbauer splittings were mostly 1.6 to 3 times too large."}, "notes": ["The gradients are for atoms at rest. Vzz is the tensor's principal value of largest size. A coupling is the size of eQVzz/h, for the isotope's tabulated quadrupole moment Q (Stone, IAEA, INDC(NDS)-0833, 2021).", "Spin–orbit coupling is left out, which can move the gradients at and beside Tl. In our tests it moved some heavy elements' by next to nothing, and Bi's in Bi₂Se₃ by over half.", "We haven't compared a gradient at Tl with measurement, so the known error doesn't cover it.", "The gradients are those of the magnetic state, whose order, uneven filling of the orbitals or slight distortion can give a site a gradient or an asymmetry that the structure's symmetry forbids. Where it makes a site's atoms differ, the largest is given. An NQR line leaves out the hyperfine field of that order, which would split it.", "The remaining notes are on the crystal's structure and ground state.", "In our tests on five chlorides and bromides, the gap in r²SCAN with a U was up to 1.5 eV too narrow.", "r²SCAN+U+rVV10 can choose the wrong magnetic order, or give one to a crystal that really has none."], "values": {"sites": {"Li": {"Vzz_1e21_V_per_m2": 0.046, "asymmetry": 0.0, "isotope": "7Li", "quadrupole_coupling_size_MHz": 0.045, "highest_NQR_line_MHz": 0.022}, "Tl": {"Vzz_1e21_V_per_m2": 3.98, "asymmetry": 0.0}, "Cr": {"Vzz_1e21_V_per_m2": -0.027, "asymmetry": 0.16, "isotope": "53Cr", "quadrupole_coupling_size_MHz": 0.097, "highest_NQR_line_MHz": 0.049}, "Cl": {"Vzz_1e21_V_per_m2": 9.77, "asymmetry": 0.18, "Vzz_axis": "towards a neighbouring Cr", "isotope": "35Cl", "quadrupole_coupling_size_MHz": 19.3, "highest_NQR_line_MHz": 9.7}}}, "structure": {"cell": {"a": 6.809, "c": 5.917}, "sites": [["Li", "1a", 0, 0, 0], ["Tl", "2d", "1/3", "2/3", 0.2791], ["Cr", "1b", 0, 0, 0.5], ["Cl", "6i", 0.162, 0.838, 0.7322]], "relaxed_in": "r²SCAN+U+rVV10 (U = 1 eV on Cr)", "starting_structure": "a calculated one, made by putting other elements into a structure from the Materials Project or the Crystallography Open Database and relaxing it with the learned potential PET-OMat"}, "ground_state": {"method": "r²SCAN+U+rVV10", "program": "dft", "energy_above_hull_meV_per_atom": 0, "magnetic_order": "antiferromagnetic"}, "notes_on_the_results": {"notes": ["By Löwdin's projections, Cl's p orbital along the axis of Vzz holds 1.72 electrons, and the two across it 1.88 each on average. These counts move charge from anions to cations, so they compare only between sites with like neighbours, and to about 0.03 electron. In our tests an imbalance of under 0.2 electron followed the gradient poorly."]}, "run_times": {"this_property": ["r²SCAN+U+rVV10 single point with electric field gradients (20 atoms, 144 k-points, spin-polarised): 2.0 min on 16 vCPUs (Intel Xeon).", "r²SCAN+U+rVV10 single point (20 atoms, 144 k-points, spin-polarised): 1.9 min on 16 vCPUs (Intel Xeon).", "Together these used 63 vCPU-minutes."]}}